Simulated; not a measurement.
{"formula": "Ba3Pt2Zn3", "space_group": "Cmcm", "property": "plasma frequency and Fermi velocity", "method": {"name": "r²SCAN", "program": "The DFT code and BoltzTraP2 26.3.1", "known_error": "In our tests on 28 metals, its plasma frequencies missed the measured ones by 13% in the median and were mostly too high, most of all in the magnets Fe and FeSn, at 1.7 and 2.6 times the measured."}, "notes": ["BoltzTraP2 interpolated the bands from 612 irreducible k-points. The sums over the Fermi surface are at 300 K, without spin–orbit coupling. The plasma frequency is Drude's, unscreened. All electrons are taken to have one mean free path λ, which isn't calculated. Correlations that make electrons heavier are left out."], "values": {"plasma_frequency_eV": 2.71, "rms_fermi_velocity_1e5_m_per_s": 3.71, "resistivity_times_mean_free_path_1e-16_ohm_m2": 26.9, "lowest_plasma_frequency_eV": 2.42, "highest_plasma_frequency_eV": 3.19, "resistivity_times_mean_free_path_along_best_axis_1e-16_ohm_m2": 20.3, "resistivity_times_mean_free_path_along_worst_axis_1e-16_ohm_m2": 34.8}, "structure": {"cell": {"a": 4.391, "b": 12.096, "c": 17.033}, "sites": [["Ba", "4c", 0, 0.0592, 0.25], ["Ba", "8f", 0, 0.3528, 0.0884], ["Pt", "8f", 0, 0.3501, 0.6191], ["Zn", "4c", 0, 0.7598, 0.25], ["Zn", "8f", 0, 0.0767, 0.0572]], "relaxed_in": "r²SCAN", "starting_structure": "a calculated one from the Alexandria database"}, "ground_state": {"method": "r²SCAN", "program": "dft", "energy_above_hull_meV_per_atom": 20, "magnetic_order": "none"}, "notes_on_the_results": {"notes": ["The plasma frequency is 3.19 eV along c, 2.47 along b and 2.42 along a, with a root mean square of 2.71. On their own k-mesh, these sums have 0.58 states per eV and atom at the Fermi level.", "The resistivity times λ is 20.3 × 10⁻¹⁶ Ω m² along c, 29.8 along b and 34.8 along a, with a harmonic mean of 26.9."]}, "run_times": {"this_property": ["r²SCAN single point with band energies, 7 runs (16 atoms, 120 k-points): from 16 s (bands at 50 k-points) to 74 s (bands at 612 k-points) on 16 vCPUs (AMD EPYC), summing to 4.4 min.", "BoltzTraP2, band interpolation and Boltzmann transport, 4 runs (16 atoms, 9 bands): from 3 s (50 irreducible k-points) to 5 s (612 irreducible k-points) on 4 vCPUs (AMD EPYC), summing to 14 s.", "Together these used 72 vCPU-minutes."]}}